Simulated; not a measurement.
{"title": "A matched pair for the selective deposition of HfO₂: HfCl₄, with Si(nPr)Cl₃ as the inhibitor, on Cu(111) and on SiO₂", "precursor": "HfCl₄ [hafnium tetrachloride]", "inhibitor": "Si(nPr)Cl₃ [trichloro(propyl)silane]", "co-reactant": "H₂O [water]", "series": ["Selective deposition: HfCl₄ [hafnium tetrachloride], after each inhibitor, on two surfaces. The first is bare Cu(111), and the second is amorphous SiO₂ with 4.1 OH per nm²"], "method": "Plane-wave PAW DFT, on periodic slabs. Learned potentials quenched any glass and proposed the poses and paths, and r²SCAN+rVV10 refined the lowest, so it gives the structures, bond lengths and charges. The other functionals' energies are single points on those structures, with hybrids only where the slab has a gap. A lower pose or path may exist, and only a few sorts of first reaction were searched. On a layer those were up to three sorts at what is left of the surface, and one attack on the inhibitor.", "known_errors": "Such calculations failed our test of whether they predict a measured selectivity. A kinetic rule, which we fixed beforehand, turned their energies into a call of growth on one surface, on the other, or with no selectivity. It was right for 22 of 50 published cases (44%), where always saying “no selectivity” is right for 25. Of the 25 selective cases it got 6 and had 3 backwards, and it called 9 of the other 25 selective. Where all the functionals agreed it was right for 19 of 38. On 24 further cases it got 11, as does that same guess. This tests the slabs, the energies and that rule together, and says nothing of any one energy's accuracy. The simpler comparisons of rates that are given here weren't tested themselves, and neither they nor the methods' agreement should be read as a forecast of whether or where a film grows. Each surface is one small, ideal patch, which is taken to stay as it is. A rate is that of the most reactive site that was found, however scarce, so a face with few such sites can seem as reactive as one with many. Steps, grain boundaries, dirt, later reactions, the precursor's decomposition in the gas and the growth of nuclei are left out, so a ratio of first steps' rates isn't a film's selectivity. This method's transition states missed our check against measurements: r²SCAN+rVV10 put 18 of 19, mostly of small molecules on silicon and metals, lower against the gas than experiments do, and was off by 0.38 eV on average (76% of their mean size, or 3.7 decades in a rate at 250 °C), and rev-vdW-DF2 by 0.30 eV (59%). A second check judged r²SCAN+rVV10's mean errors by pass marks that we fixed beforehand. Its measurements are mostly of small molecules, and its desorptions mostly of weakly bound ones, near 200 K. The 55 free-energy barriers to desorption from metals were 22% off, mostly too high, which passes, but is no better than guessing one value for all (rev-vdW-DF2 was 30% off, mostly too low, and misses). Without Au and Ag r²SCAN+rVV10's error is 32%, which would miss. The 31 on bare oxides and graphite were 18% off, which passes (rev-vdW-DF2 was 29% off, and misses). The 20 prefactors of desorption were 1.5 decades off, mostly too high, which only just passes, but is no better than guessing one value for all. The 16 free-energy barriers to a first reaction on metals were 26% off, mostly too low, which misses (rev-vdW-DF2 was 26% off, mostly too low, and misses). The 14 free-energy barriers to a layer's decomposition on metals were 51% off, mostly too high, which misses, and is no better than guessing one value for all (rev-vdW-DF2 was 50% off, and misses). The worst was four times too high, in a perfect layer that left its fragments no free site, and 3 more layers gave no value. The 10 chances that a precursor reacts at a collision were 4.2 decades off, too high in 8, which misses, and is no better than guessing one value for all (rev-vdW-DF2 was 4.0 decades off, too high in 8, and misses). About half of those references are our estimates from the dose that saturates a face, whereas the calculation is for its best site. The 12 chances that H₂ or CH₄ reacts at a collision with a metal were 1.6 decades off, too high in 12, which passes (rev-vdW-DF2 was 1.0 decades off, too high in 10, and passes). The 43 full layers' densities were 27% off, which misses. On metals the outcome was right for 42 of 43 molecules that react on heating, and 18 of 27 that leave whole, which misses. Another 5 of its slowest cases hadn't ended. No rate was checked for a precursor of Mo, Ru or Hf, on a native oxide, or for any precursor on a layer. The SiO₂ slab isn't in its lowest form. The values here count from the slab as it was prepared, unless they say otherwise.", "definitions": "Energies are electronic ones, in eV, with no zero-point term. A binding energy, a top and a reaction energy count from the surface and the molecule apart, and are negative where they lie lower. A reaction's top is its highest saddle, or what stands in for one, and its products may lie higher still. Its barrier is that top above the whole molecule's bound state, as it's given. No barrier was searched between that state and the gas or a path's start, so the desorption barrier is taken as the binding's size. A reaction's values are those of the site where its path was followed, and its product may lie lower at another. A table of the fastest reaction's rates takes each method's own fastest at each temperature. But on a layer each reaction's way in from the gas was followed too, and gives the top where it's the harder step. A layer's loss counts from the intact layer, with any co-reactant apart. It's that of one of the better-held molecules, so a weaker one may go sooner, and the last ones later. A method that has no value for it is given r²SCAN+rVV10's in the fates. Those and the uptakes are a freshly dosed layer's, before any co-reactant. A star marks what is bound to the surface, and ·H a molecule or ligand that has taken up a hydrogen.", "rates": {"about": "Rates are by transition-state theory, from each named method's energies on r²SCAN+rVV10's structures, with a value for each temperature. The spread is the range of the methods' logarithms. rev-vdW-DF2 and optB88-vdW are close kin, so their agreement shows little. Gases are ideal, with their translation, rigid rotation, symmetry number and spin. Calculated vibrations are r²SCAN+rVV10's harmonic ones, of the whole molecule and of the surface's light atoms that it engages. A small imaginary one counts as real, and any under 50 cm⁻¹ is raised to that. Vibrations from the clean face are r²SCAN+rVV10's harmonic ones for the same sort of state without the inhibitor, so they leave out any entropy that crowding takes. Estimated vibrations come from a rule of ours, which turns a gas's rigid motions into soft vibrations and is fitted to calculated ones, so their prefactors are only typical ones. On 919 calculated states, most of them outside that fit, it misses the free energy's thermal part by 12% on average (about 13-fold in a rate at 280 °C), and by far more with bulky ligands, so it's shifted to match a like calculated state where there is one. Every site is taken to cover 0.2 nm², to match the calculated one, to ignore its neighbours and to trap each molecule that strikes it while it's empty. Desorption follows from that by detailed balance. “At once” marks a constant over kT/h, about 10¹³ s⁻¹, where this theory fails and no spread is given. A reaction's rate is how fast an unreacted site is converted for good, if that were its only reaction. A product can fall back until its by-product leaves, or until a further step uses it up, which is assumed to take a second. Only the time that a site spends unreacted is counted, so a rate can exceed that step's. A layer's group that leaves as a molecule counts as lost only once it's in the gas. The rate includes the wait for a molecule, so it can't exceed the collisions, and methods that all reach that limit may still differ on the barrier. Tunnelling, other conformers and a weakly bound molecule's free gliding are left out, so the spread isn't the whole error. These are single steps on an ideal face, and not rates of growth.", "celsius": [150, 250, 350], "pressures_Pa": {"precursor": 10, "inhibitor": 100, "co-reactant": 100}}, "surfaces": {"Cu(111)": {"is": "bare Cu(111)", "work_function_eV": {"r²SCAN+rVV10": 4.93}}, "SiO₂": {"is": "amorphous SiO₂ with 4.1 OH per nm²", "note": "This is one patch of 1.5 nm² of one glass, whose sites differ from each other and from other patches'. It has strained small rings, and hollows about 5 Å deep.", "slab's_band_edges_from_the_vacuum_eV": {"r²SCAN+rVV10": {"highest_filled": -8.15, "lowest_empty": -1.93}, "HSE06-D3(BJ)": {"highest_filled": -9.09, "lowest_empty": -1.75}}}}, "precursor_on_the_clean_surfaces": {"Cu(111)": {"cell": "0.88 nm², 64 atoms before the gas, 4×4 k-points and 510 eV", "whole_molecule": {"held_by": "4 bonds between its Hf and the face's Cu and 3 bonds between its Cl and the face's Cu", "shortest_distances_Å": {"its Hf to the face's Cu": 2.51, "its Cl to the face's Cu": 2.43}, "its_most_stretched_bond": "Hf–Cl, by 8%", "bader_charge_of_the_bound_molecule_e": -0.3, "binding_energy_eV": {"r²SCAN+rVV10": -1.24, "rev-vdW-DF2": -0.72, "optB88-vdW": -0.78, "spread": "0.52 eV (42%)"}, "vibrations": "calculated", "desorption": {"log10_prefactor_per_second_at_250_C": 16.5, "log10_rate_constant_per_second": {"r²SCAN+rVV10": [3.0, 5.6, 7.4], "rev-vdW-DF2": [9.2, 10.6, 11.6], "optB88-vdW": [8.5, 10.1, 11.1], "spread": [6.2, 5.0, 4.2]}}}, "fastest_reaction_by_r²SCAN+rVV10_at_250_C": {"equation": "HfCl₄ → HfCl₃* + Cl*", "doubts": ["Some of these results are doubtful; see the notes after them."], "sort": "scission of its Hf–Cl bond", "lengths_at_its_top_Å": {"Hf–Cl, parting": 2.95}, "bader_charge_of_the_gas's_atoms_at_its_end_e": -0.21, "barrier_eV": {"r²SCAN+rVV10": 0.13, "rev-vdW-DF2": 0.08, "optB88-vdW": 0.08, "spread": "0.05 eV (38%)"}, "top_eV": {"r²SCAN+rVV10": -1.11, "rev-vdW-DF2": -0.64, "optB88-vdW": -0.7, "spread": "0.47 eV (42%)"}, "reaction_energy_eV": {"r²SCAN+rVV10": -1.19, "rev-vdW-DF2": -0.71, "optB88-vdW": -0.77, "spread": "0.48 eV (40%)"}, "vibrations": "calculated", "log10_prefactor_per_second_at_250_C": 12.8, "notes_on_the_results": {"doubts": ["By r²SCAN+rVV10 at 250 °C its product mostly falls back, so its rate rests on the assumed further step, and would be higher if that is quicker, as when its parts move apart on the metal or one of them desorbs."]}}, "log10_rate_of_the_fastest_reaction_per_site_per_second": {"r²SCAN+rVV10": [0.0, -1.4, -3.1], "rev-vdW-DF2": [-4.6, -6.1, -7.0], "optB88-vdW": [-3.9, -5.5, -6.5], "spread": [4.6, 4.7, 3.9]}}, "SiO₂": {"cell": "1.45 nm², 101 atoms before the gas, 1×1 k-points and 540 eV", "whole_molecule": {"held_by": "2 bonds between its Hf and the face's O and 2 hydrogen bonds between its Cl and the face's H", "shortest_distances_Å": {"its Hf to the face's O": 2.32, "its Cl to the face's H": 2.36}, "its_most_stretched_bond": "Hf–Cl, by 6%", "bader_charge_of_the_bound_molecule_e": -0.04, "binding_energy_eV": {"r²SCAN+rVV10": -1.32, "rev-vdW-DF2": -1.03, "optB88-vdW": -1.28, "HSE06-D3(BJ)": -1.36, "ωB97M-V": -1.44, "spread": "0.41 eV (31%)"}, "vibrations": "calculated", "desorption": {"log10_prefactor_per_second_at_250_C": 17.4, "log10_rate_constant_per_second": {"r²SCAN+rVV10": [3.0, 5.7, 7.6], "rev-vdW-DF2": [6.4, 8.5, 9.9], "optB88-vdW": [3.5, 6.2, 8.0], "HSE06-D3(BJ)": [2.5, 5.4, 7.3], "ωB97M-V": [1.6, 4.6, 6.7], "spread": [4.8, 3.9, 3.2]}}}, "fastest_reaction_by_r²SCAN+rVV10_at_250_C": {"equation": "O–H* + HfCl₄ → O–HfCl₃* + HCl", "sort": "exchange of its Cl with the face's O–H", "lengths_at_its_top_Å": {"O–H, parting": 1.39, "H–Cl, forming": 1.43, "Hf–O, forming": 2.1}, "barrier_eV": {"r²SCAN+rVV10": 0.59, "rev-vdW-DF2": 0.57, "optB88-vdW": 0.59, "HSE06-D3(BJ)": 0.63, "ωB97M-V": 0.72, "spread": "0.15 eV (25%)"}, "top_eV": {"r²SCAN+rVV10": -0.73, "rev-vdW-DF2": -0.47, "optB88-vdW": -0.69, "HSE06-D3(BJ)": -0.73, "ωB97M-V": -0.72, "spread": "0.26 eV (36%)"}, "reaction_energy_with_the_by_product_in_the_gas_eV": {"r²SCAN+rVV10": -0.56, "rev-vdW-DF2": -0.43, "optB88-vdW": -0.59, "HSE06-D3(BJ)": -0.66, "ωB97M-V": -0.67, "spread": "0.24 eV (43%)"}, "desorption_barrier_of_the_by_product_eV": {"r²SCAN+rVV10": 0.5, "rev-vdW-DF2": 0.4, "optB88-vdW": 0.49, "HSE06-D3(BJ)": 0.43, "ωB97M-V": 0.49, "spread": "0.10 eV (20%)"}, "vibrations": "calculated", "log10_prefactor_per_second_at_250_C": 12.5}, "log10_rate_of_the_fastest_reaction_per_site_per_second": {"r²SCAN+rVV10": [4.2, 4.1, 4.0], "rev-vdW-DF2": [4.1, 3.7, 3.1], "optB88-vdW": [4.2, 4.1, 4.0], "HSE06-D3(BJ)": [4.2, 4.1, 4.0], "ωB97M-V": [4.1, 4.1, 4.0], "spread": [0.1, 0.4, 0.9]}}}, "inhibitor_on_the_clean_surfaces": {"Cu(111)": {"cell": "0.88 nm², 64 atoms before the gas, 4×4 k-points and 510 eV", "whole_molecule": {"held_by": "no bond or hydrogen bond, going by distances", "shortest_distances_Å": {"its Cl to the face's Cu": 2.97}, "bader_charge_of_the_bound_molecule_e": -0.06, "binding_energy_eV": {"r²SCAN+rVV10": -0.75, "rev-vdW-DF2": -0.57, "optB88-vdW": -0.75, "spread": "0.18 eV (24%)"}, "vibrations": "calculated", "desorption": {"log10_prefactor_per_second_at_250_C": 17.1, "log10_rate_constant_per_second": {"r²SCAN+rVV10": [9.1, 10.7, 11.7], "rev-vdW-DF2": [11.3, 12.5, "at once"], "optB88-vdW": [9.2, 10.7, 11.8], "spread": [2.2, 1.8, null]}}}, "fastest_reaction_by_r²SCAN+rVV10_at_250_C": {"equation": "Si(nPr)Cl₃ → Si(nPr)Cl₂* + Cl*", "sort": "scission of its Si–Cl bond", "lengths_at_its_top_Å": {"Si–Cl, parting": 2.22}, "bader_charge_of_the_gas's_atoms_at_its_end_e": -0.68, "barrier_eV": {"r²SCAN+rVV10": 0.87, "rev-vdW-DF2": 0.9, "optB88-vdW": 0.97, "spread": "0.10 eV (11%)"}, "top_eV": {"r²SCAN+rVV10": 0.11, "rev-vdW-DF2": 0.33, "optB88-vdW": 0.23, "spread": "0.22 eV (200%)"}, "reaction_energy_eV": {"r²SCAN+rVV10": -1.54, "rev-vdW-DF2": -1.05, "optB88-vdW": -1.13, "spread": "0.49 eV (32%)"}, "vibrations": "calculated", "log10_prefactor_per_second_at_250_C": 12.4}, "log10_rate_of_the_fastest_reaction_per_site_per_second": {"r²SCAN+rVV10": [-1.6, -1.2, -1.0], "rev-vdW-DF2": [-4.1, -3.3, -3.7], "optB88-vdW": [-2.9, -2.3, -3.0], "spread": [2.5, 2.1, 2.7]}, "other_reactions": [{"equation": "Si(nPr)Cl₃ → SiC₃H₇Cl₂* + Cl*", "r²SCAN+rVV10": {"top_eV": 0.26, "reaction_energy_eV": -1.48}}]}, "SiO₂": {"cell": "1.45 nm², 101 atoms before the gas, 1×1 k-points and 540 eV", "whole_molecule": {"held_by": "2 hydrogen bonds between its Cl and the face's H", "shortest_distances_Å": {"its Cl to the face's H": 2.34}, "bader_charge_of_the_bound_molecule_e": 0.04, "binding_energy_eV": {"r²SCAN+rVV10": -0.82, "rev-vdW-DF2": -0.78, "optB88-vdW": -1.09, "HSE06-D3(BJ)": -0.99, "ωB97M-V": -0.88, "spread": "0.31 eV (38%)"}, "vibrations": "calculated", "desorption": {"log10_prefactor_per_second_at_250_C": 17.7, "log10_rate_constant_per_second": {"r²SCAN+rVV10": [9.2, 10.8, 11.9], "rev-vdW-DF2": [9.7, 11.2, 12.2], "optB88-vdW": [6.0, 8.2, 9.7], "HSE06-D3(BJ)": [7.2, 9.3, 10.6], "ωB97M-V": [8.5, 10.3, 11.4], "spread": [3.7, 3.0, 2.5]}}}, "fastest_reaction_by_r²SCAN+rVV10_at_250_C": {"equation": "O–H* + Si(nPr)Cl₃ → O–Si(nPr)Cl₂* + HCl", "sort": "exchange of its Cl with the face's O–H", "lengths_at_its_top_Å": {"O–H, parting": 0.97, "Si–Cl, parting": 2.23, "H–Cl, forming": 2.19, "Si–O, forming": 1.95}, "barrier_eV": {"r²SCAN+rVV10": 1.28, "rev-vdW-DF2": 1.29, "optB88-vdW": 1.46, "HSE06-D3(BJ)": 1.38, "ωB97M-V": 1.34, "spread": "0.18 eV (14%)"}, "top_eV": {"r²SCAN+rVV10": 0.46, "rev-vdW-DF2": 0.51, "optB88-vdW": 0.36, "HSE06-D3(BJ)": 0.39, "ωB97M-V": 0.45, "spread": "0.15 eV (33%)"}, "reaction_energy_with_the_by_product_in_the_gas_eV": {"r²SCAN+rVV10": -0.51, "rev-vdW-DF2": -0.44, "optB88-vdW": -0.62, "HSE06-D3(BJ)": -0.58, "ωB97M-V": -0.56, "spread": "0.18 eV (35%)"}, "the_same_with_the_product_settled_to_a_lower_form_which_the_rates_do_not_use_eV": {"r²SCAN+rVV10": -0.67, "rev-vdW-DF2": -0.6, "optB88-vdW": -0.78, "HSE06-D3(BJ)": -0.76, "ωB97M-V": -0.71, "spread": "0.18 eV (27%)"}, "desorption_barrier_of_the_by_product_eV": {"r²SCAN+rVV10": 0.48, "rev-vdW-DF2": 0.46, "optB88-vdW": 0.54, "HSE06-D3(BJ)": 0.49, "ωB97M-V": 0.43, "spread": "0.11 eV (23%)"}, "vibrations": "calculated", "log10_prefactor_per_second_at_250_C": 11.4}, "log10_rate_of_the_fastest_reaction_per_site_per_second": {"r²SCAN+rVV10": [-7.7, -6.5, -5.6], "rev-vdW-DF2": [-8.3, -7.0, -6.0], "optB88-vdW": [-6.6, -5.6, -4.9], "HSE06-D3(BJ)": [-6.9, -5.8, -5.1], "ωB97M-V": [-7.6, -6.4, -5.6], "spread": [1.7, 1.4, 1.1]}}}, "inhibitor_layers": {"Cu(111)": {"form": "a layer of SiC₃H₇Cl₂ and Cl from Si(nPr)Cl₃, held by Si–Cu bonds (Si(nPr)Cl₃ → SiC₃H₇Cl₂* + Cl*)", "molecules_in_the_cell": 3, "molecules_per_nm2": 2.0, "height_Å": 5.7, "bonds_to_the_face_of_its_largest_fragment": {"Si–Cu": {"for_each_molecule": 1.3, "mean_Å": 2.43}, "Cl–Cu": {"for_each_molecule": 1.7, "mean_Å": 2.62}}, "share_of_the_face_hidden_from_above": 0.93, "widest_opening_from_above_Å": 1.0, "widest_opening_with_one_missing_Å": 4.2, "energy_of_adding_the_first_eV": {"r²SCAN+rVV10": -1.51, "rev-vdW-DF2": -1.01, "optB88-vdW": -1.06, "spread": "0.50 eV (33%)"}, "loss_by_heat": {"equation": "C₃H₇Cl₂Si* → C₃H₇* + Cl₂Si*", "doubts": ["Some of these results are doubtful; see the notes after them."], "top_eV": {"r²SCAN+rVV10": 1.55, "rev-vdW-DF2": 1.49, "optB88-vdW": 1.53, "spread": "0.06 eV (4%)"}, "reaction_energy_eV": {"r²SCAN+rVV10": 1.49, "rev-vdW-DF2": 1.47, "optB88-vdW": 1.52, "spread": "0.05 eV (3%)"}, "vibrations": "estimated", "log10_rate_of_crossing_its_top_per_molecule_per_second": {"r²SCAN+rVV10": [-5.5, -1.9, 0.6], "rev-vdW-DF2": [-4.8, -1.3, 1.1], "optB88-vdW": [-5.3, -1.7, 0.7], "spread": [0.7, 0.6, 0.5]}, "notes_on_the_results": {"doubts": ["By r²SCAN+rVV10 at 250 °C its product mostly falls back, so its rate of crossing is an upper limit on its decomposing by this path.", "Its top has no imaginary vibration among the atoms that were moved, so it's very flat, or needs more of the face to move.", "In C₃H₇Cl₂Si* → C₃H₇* + Cl₂Si* nothing was followed to the gas. Its products lie where the path ended, which may be far above their lowest places. So the molecule may decompose nearly as fast as it crosses that top."]}}, "loss_by_H₂O": {"equation": "C₃H₇Cl₂Si* + H₂O → C₃H₈Cl₂Si + OH*", "doubts": ["Some of these results are doubtful; see the notes after them."], "top_eV": {"r²SCAN+rVV10": 0.8, "rev-vdW-DF2": 0.93, "optB88-vdW": 0.87, "spread": "0.13 eV (16%)"}, "reaction_energy_with_the_by_product_in_the_gas_eV": {"r²SCAN+rVV10": 0.85, "rev-vdW-DF2": 0.86, "optB88-vdW": 0.91, "spread": "0.06 eV (7%)"}, "vibrations": "calculated", "log10_rate_per_molecule_per_second": {"r²SCAN+rVV10": [-6.4, -4.8, -3.7], "rev-vdW-DF2": [-8.0, -6.1, -4.8], "optB88-vdW": [-7.3, -5.5, -4.3], "spread": [1.6, 1.3, 1.1]}, "notes_on_the_results": {"doubts": ["This is of H₂O's binding. The face has rearranged under the bound molecule, in that 1 of its Cu–Cl bonds parted. The binding includes that, and no barrier to it was searched for."]}}}, "SiO₂": {"form": "a layer of SiC₃H₇Cl₂ from Si(nPr)Cl₃, held by Si–O bonds, in place of some of the face's H (Si(nPr)Cl₃ + H* → SiC₃H₇Cl₂* + HCl)", "molecules_in_the_cell": 4, "molecules_per_nm2": 2.8, "height_Å": 4.1, "bonds_to_the_face": {"Si–O": {"for_each_molecule": 1.0, "mean_Å": 1.63}}, "share_of_the_face_hidden_from_above": 0.9, "widest_opening_from_above_Å": 2.2, "widest_opening_with_one_missing_Å": 4.4, "face's_protons_left_in_the_cell": {"O–H": 2}, "energy_of_adding_the_first_eV": {"r²SCAN+rVV10": -0.7, "rev-vdW-DF2": -0.65, "optB88-vdW": -0.85, "HSE06-D3(BJ)": -0.8, "ωB97M-V": -0.76, "spread": "0.20 eV (29%)"}, "notes_on_the_results": {"doubts": ["By r²SCAN+rVV10 this form wouldn't be taken up in 100 s at 100 Pa and then stay for a second, between 100 and 300 °C, so the layer may not form."]}}}, "precursor_on_a_full_layer": {"Cu(111)": {"note": "These take the layer as given, though r²SCAN+rVV10 doesn't show it to stay at 350 °C.", "cell": "1.48 nm², with 150 atoms in the slab and its layer, 2×2 k-points and a cutoff of 510 eV", "whole_molecule": {"held_by": "no bond or hydrogen bond, going by distances", "shortest_distances_Å": {"its Cl to an inhibitor's Cl": 3.6}, "height_of_its_Hf_above_the_undisturbed_layer's_highest_heavy_atom_Å": 1.9, "bader_charge_of_the_bound_molecule_e": 0.0, "binding_energy_eV": {"r²SCAN+rVV10": -0.45, "rev-vdW-DF2": -0.4, "optB88-vdW": -0.58, "spread": "0.18 eV (40%)"}, "vibrations": "estimated", "desorption": {"log10_rate_constant_per_second": {"r²SCAN+rVV10": [12.4, "at once", "at once"], "rev-vdW-DF2": ["at once", "at once", "at once"], "optB88-vdW": [10.9, 12.0, 12.7]}}}, "reactions": "The products of scission of its Hf–Cl bond didn't keep their bonds as DFT relaxed them. The products of an attack at the Cl that anchors the inhibitor, with a ligand going to the face's Cu didn't keep their bonds as DFT relaxed them."}, "SiO₂": "It wasn't calculated, since this layer isn't shown to stay at any of these temperatures, by any of the methods."}, "precursor_on_a_layer_with_one_molecule_missing": {"Cu(111)": {"note": "These take the layer as given, though r²SCAN+rVV10 doesn't show it to stay at 350 °C.", "cell": "1.48 nm², with 136 atoms in the slab and its layer, 2×2 k-points and a cutoff of 510 eV", "not_searched": ["No further reaction was searched, since in the learned potential the precursor reacts freely with the face itself."], "whole_molecule": {"held_by": "bonding of its Hf to an inhibitor's Cl, bonding of its Hf to the face's Cu and bonding of its Cl to the face's Cu", "shortest_distances_Å": {"its Cl to the face's Cu": 2.41, "its Hf to the face's Cu": 2.92, "its Hf to an inhibitor's Cl": 2.47}, "height_of_its_Hf_above_the_undisturbed_layer's_highest_heavy_atom_Å": -1.6, "bader_charge_of_the_bound_molecule_e": -0.09, "binding_energy_eV": {"r²SCAN+rVV10": -1.51, "rev-vdW-DF2": -1.1, "optB88-vdW": -1.25, "spread": "0.41 eV (27%)"}, "vibrations": "estimated", "desorption": {"log10_prefactor_per_second_at_250_C": 16.8, "log10_rate_constant_per_second": {"r²SCAN+rVV10": [-0.5, 2.9, 5.1], "rev-vdW-DF2": [4.5, 6.9, 8.5], "optB88-vdW": [2.7, 5.4, 7.3], "spread": [5.0, 4.0, 3.4]}}}, "fastest_reaction_by_r²SCAN+rVV10_at_250_C": {"equation": "HfCl₄ → HfCl₃* + Cl*", "doubts": ["Some of these results are doubtful; see the notes after them."], "sort": "scission of its Hf–Cl bond", "lengths_at_its_top_Å": {"Hf–Cl, parting": 3.1}, "barrier_eV": {"r²SCAN+rVV10": 0.33, "rev-vdW-DF2": 0.39, "optB88-vdW": 0.44, "spread": "0.11 eV (33%)"}, "top_eV": {"r²SCAN+rVV10": -1.19, "rev-vdW-DF2": -0.7, "optB88-vdW": -0.8, "spread": "0.49 eV (41%)"}, "reaction_energy_eV": {"r²SCAN+rVV10": -1.44, "rev-vdW-DF2": -0.9, "optB88-vdW": -0.99, "spread": "0.54 eV (38%)"}, "vibrations": "from the clean face and estimated", "log10_prefactor_per_second_at_250_C": 13.1, "notes_on_the_results": {"doubts": ["By r²SCAN+rVV10 at 250 °C its product mostly falls back, so its rate rests on the assumed further step, and would be higher if that is quicker, as when its parts move apart on the metal or one of them desorbs."]}}, "log10_rate_of_the_fastest_reaction_per_site_per_second": {"r²SCAN+rVV10": [-0.5, -0.3, -1.1], "rev-vdW-DF2": [-2.5, -4.2, -5.4], "optB88-vdW": [-2.7, -3.3, -4.7], "spread": [2.2, 3.9, 4.3]}}, "SiO₂": "It wasn't calculated, since this layer isn't shown to stay at any of these temperatures, by any of the methods."}, "comparison": {"about": "These are calculated steps on ideal slabs, and no forecast of whether or where a film grows, even where the methods agree. A rule that we built on such steps called 22 of 50 published cases of selective deposition rightly (44%), where always saying “no selectivity” gets 25. What follows comes from the same states as the rates above. The precursor's uptake is how often an empty site gains it for at least a second. Where the bound molecule stays that long, every collision is assumed to count, less any that a calculated saddle before that state turns back. Otherwise it's the collisions times the chance of its likeliest reaction that leaves its central atom there. It has a range where a product can fall back or carry that atom off, or where the whole molecule, if it ignored its neighbours, would fill most sites but leaves within a second, as the further step that uses that state up takes a second or no time. Where r²SCAN+rVV10 has a by-product leave within that second, its calculated exit is the further step, and gives no range. By our own criterion the inhibitor stays where a lone molecule takes the layer's form within 100 s at 100 Pa, and then can't return to the gas within a second. A form that loses an H to a metal, or an acidic one to a bare metallic nitride's N or a metal's adsorbed O (whose hop to the metal is assumed), stays instead unless it's over 0.2 eV uphill in free energy, with that H adsorbed or gone as H₂ at 0.1 Pa, and always where we lack the H's energy. The layer is then taken to be complete, unless heat removes one of its molecules, or takes one over the top of a scission on a metal (other than a β hydrogen's), within a second, which may only thin it, and the precursor then has no rate. Nor has it where a form that wouldn't last crosses such a top, or loses one of two fragments other than H, sooner than it returns to the gas. Otherwise, where no form stays the surface is taken to be clean, though a few molecules may still break there, and where only another form does, whose layer wasn't calculated, the precursor has no rate. A layer is full by our own cut-off on what a further molecule gains, and a missing molecule's site is as it was before the inhibitor came. Further bonds, cross-links and reactions of a molecule's leftover ligands are left out, and only a few sorts of loss were searched. A form that has given off a by-product is assumed not to return, though on a hydroxylated oxide it might, by taking a neighbouring OH's proton.", "the_inhibitor's_fate": {"Cu(111)": {"r²SCAN+rVV10": ["stays", "stays", "may decompose"], "rev-vdW-DF2": ["reacts too slowly to stay", "reacts too slowly to stay", "doesn't stay"], "optB88-vdW": ["reacts too slowly to stay", "reacts too slowly to stay", "doesn't stay"]}, "SiO₂": {"r²SCAN+rVV10": ["reacts too slowly to stay", "reacts too slowly to stay", "reacts too slowly to stay"], "rev-vdW-DF2": ["reacts too slowly to stay", "reacts too slowly to stay", "reacts too slowly to stay"], "optB88-vdW": ["reacts too slowly to stay", "reacts too slowly to stay", "reacts too slowly to stay"], "HSE06-D3(BJ)": ["reacts too slowly to stay", "reacts too slowly to stay", "reacts too slowly to stay"], "ωB97M-V": ["reacts too slowly to stay", "reacts too slowly to stay", "reacts too slowly to stay"]}}, "log10_of_the_precursor's_uptake_on_Cu(111)_over_that_on_SiO₂": {"without the inhibitor": {"r²SCAN+rVV10": ["-3.0 to 0.0", "-5.5 to 0.0", "-7.1 to 0.0"], "rev-vdW-DF2": ["-8.7 to 0.1", "-9.8 to 0.4", "-10.1 to 0.9"], "optB88-vdW": ["-8.1 to 0.0", "-9.6 to 0.0", "-10.5 to 0.0"], "spread": [5.7, 4.3, 3.4]}}, "at_250_C": {"the inhibitor": "By r²SCAN+rVV10, on Cu(111) the inhibitor stays, and on SiO₂ it reacts too slowly to stay. On Cu(111) heat breaks up a better-held molecule of the layer in very roughly 10^2 s (C₃H₇Cl₂Si* → C₃H₇* + Cl₂Si*, +1.5 eV), though its fragments lie so high, where its path ended, that they would nearly always rejoin. What that leaves can differ from the calculated gap. On Cu(111) each of its molecules keeps a reactive group on its Si, whose further reactions are left out. By rev-vdW-DF2 and optB88-vdW, on Cu(111) it reacts too slowly to stay.", "without the inhibitor": "By r²SCAN+rVV10, on Cu(111) the precursor is taken up by reacting (HfCl₄ → HfCl₃* + Cl*), at about 10^-1 s⁻¹, or at about 10^4 s⁻¹ if that product, which can fall back, is used up at once. On SiO₂ the precursor is taken up by reacting (O–H* + HfCl₄ → O–HfCl₃* + HCl), at about 10^4 s⁻¹. Its calculated uptake is left undecided between the two by all 3 methods."}}, "run_times": {"about": "Measured hours of all the calculations that this pair draws on, most of which other records share. A card is a GPU.", "programs": ["dft", "dft", "PET-MAD-S 1.6.0", "simple-dftd3 1.7"], "r²SCAN+rVV10": {"core_hours": 882.57}, "rev-vdW-DF2": {"core_hours": 122.09}, "optB88-vdW": {"core_hours": 146.83}, "HSE06-D3(BJ)": {"core_hours": 0.4, "card_hours": 0.08}, "ωB97M-V": {"core_hours": 1.33, "card_hours": 0.16}, "searches, and other runs": {"core_hours": 407.37, "card_hours": 0.17}}}